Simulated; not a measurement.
{"formula": "MnInO3", "space_group": "P6_3/mmc", "property": "effective masses", "method": {"name": "r²SCAN+U without spin–orbit coupling or phonons, as the bare bands' conductivity masses, averaged over each edge's carriers at 300 K", "program": "The DFT code and BoltzTraP2 26.3.1", "known_error": "We have no test on magnets, whose masses depend strongly on the functional and the U."}, "notes": ["A carrier's mass is the harmonic mean over directions.", "The distance to the next band is the least at one k-point, among the states within 0.1 eV of the edge.", "The masses are averaged over magnetic domains.", "Spin–orbit coupling on its heavy atoms can change the masses markedly.", "The moments are held in their order, which a real crystal may have lost at 300 K. Another order, even of nearly the same energy, can halve or double a heavy mass.", "Values are capped at 50 mₑ. A heavier mass is only rough, and the interpolation's noise can make it far too light.", "These masses can depend strongly on the U, and with the same U two codes differed by a quarter in one of our tests. Real carriers in such a crystal may hop as small polarons, which are left out.", "The remaining notes are on the crystal's structure and ground state.", "Another structure of this formula, one from the Materials Project in space group P6_3cm, lies 6 meV per atom below the crystal.", "A real form can lie above another if it is made at high pressure or temperature. DFT can also misrank two forms, as r²SCAN puts rutile above anatase, and hcp Co above bcc.", "In our tests on oxides, the gap in r²SCAN with a U missed measured ones by 0.5 eV on average, and was about as often too wide as too narrow.", "r²SCAN+U can choose the wrong magnetic order, or give one to a crystal that really has none."], "caution": "Some of these results are doubtful; see the notes after them.", "values": {"electron_mass_mₑ": 0.76, "electron_masses_by_direction_mₑ": {"in the ab plane": 0.98, "along c": 0.53}, "electron_density_of_states_mass_mₑ": 0.79, "effective_density_of_conduction_states_at_300_K_per_cm3": 1.7e+19, "distance_to_the_next_conduction_band_of_its_spin_eV": 0.11, "hole_mass_mₑ": 1.0, "hole_masses_by_direction_mₑ": {"in the ab plane": 0.69, "along c": "over 50"}, "hole_density_of_states_mass_mₑ": 2.8, "effective_density_of_valence_states_at_300_K_per_cm3": 1.2e+20, "distance_to_the_next_valence_band_of_its_spin_eV": 0.0}, "structure": {"cell": {"a": 3.403, "c": 11.6}, "sites": [["Mn", "2c", "1/3", "2/3", 0.25], ["In", "2a", 0, 0, 0], ["O", "2b", 0, 0, 0.25], ["O", "4f", "1/3", "2/3", 0.0852]], "relaxed_in": "r²SCAN+U (U = 1.7 eV on Mn)", "starting_structure": "a calculated one from the Materials Project"}, "ground_state": {"method": "r²SCAN+U", "program": "dft", "energy_above_hull_meV_per_atom": 7, "magnetic_order": "antiferromagnetic", "kind_of_order_is_decided_in_this_method": false}, "notes_on_the_results": {"notes": ["Holes: 0.69 mₑ in the ab plane and 120 along c, with a harmonic mean of 1.03. Their density-of-states mass, with all bands and valleys, is 2.82 mₑ. At the edge's own wavevector, the next band of its spin lies 0.02 eV lower. Among the states within 0.1 eV of the edge, that vertical distance falls to zero.", "The gap of these bands, 0.75 eV, is well under HSE06's, 2.01, but HSE06 can overstate the gaps of such compounds, so either may be the nearer.", "The magnetic cell is twice as large as the crystal's primitive cell. That folds the bands, so the next band can be the same one, brought from another wavevector.", "The remaining notes are on the crystal's structure and ground state.", "The magnetic order is undecided, since the states that were compared may fill their orbitals differently.", "In rougher runs, whose k-points may differ, another magnetic order has nearly the lowest one's energy, and a gap in r²SCAN+U that is about 0.4 eV wider.", "In its magnetic order, a distortion strains the crystal by up to 0.6% and shifts atoms by up to 0.01 Å, which is averaged out in the structure that is given."]}, "run_times": {"this_property": ["r²SCAN+U single point with band energies, 6 runs (20 atoms, 288 k-points, spin-polarised): from 25 s (bands at 9 k-points) to 2.4 min (bands at 245 k-points) on 16 vCPUs, summing to 5.8 min.", "BoltzTraP2, band interpolation and Boltzmann transport (20 atoms, 8 bands, 391 irreducible k-points): 13 s on 4 vCPUs (Intel Xeon).", "Together these used 94 vCPU-minutes."]}}